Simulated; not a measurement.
{"formula": "Na2PaTaN4", "space_group": "P2/m", "property": "band gap", "method": {"name": "HSE06, without phonons or spin–orbit coupling, but for the values that name the coupling", "program": "dft", "known_error": "In our three tests on gaps that end in an empty f level, HSE06 without spin–orbit coupling lay 0 to 1.1 eV above the measured optical gap."}, "notes": ["The change that spin–orbit coupling makes to the gap is from HSE06 made self-consistent with it.", "Coordinates of k are in the reciprocal axes of the conventional cell.", "The remaining notes are on the crystal's structure and ground state.", "Few compounds of Pa have been made, so a missing competing phase is likelier than usual."], "values": {"band_gap_eV": 1.85, "gap_type": "indirect", "valence_top_at": "zone-boundary point k = (0.5, 0.5, 0)", "conduction_bottom_at": "zone-boundary point k = (0.5, 0, −0.5)", "least_direct_gap_eV": 2.59, "least_direct_gap_at": "zone-boundary point k = (0.5, 0, 0)", "band_gap_with_spin_orbit_eV": 1.69, "least_direct_gap_with_spin_orbit_eV": 2.61}, "structure": {"cell": {"a": 5.794, "b": 3.334, "c": 5.962, "beta": 108.57}, "sites": [["Na", "1a", 0, 0, 0], ["Na", "1e", 0.5, 0.5, 0], ["Pa", "1f", 0, 0.5, 0.5], ["Ta", "1g", 0.5, 0, 0.5], ["N", "2m", 0.2533, 0, 0.6914], ["N", "2n", 0.2834, 0.5, 0.3116]], "relaxed_in": "r²SCAN", "starting_structure": "a calculated one from the Alexandria database"}, "ground_state": {"method": "r²SCAN", "program": "dft", "energy_above_hull_meV_per_atom": 53, "band_gap_eV": 1.02, "band_gap_with_spin_orbit_eV": 0.88, "magnetic_order": "none"}, "run_times": {"this_property": ["HSE06 single point (8 atoms, 128 k-points): 56 s on 16 vCPUs (Intel Xeon).", "HSE06 single point with band energies (8 atoms, 45 k-points, bands at 3 k-points): 16 s on 16 vCPUs (Intel Xeon).", "HSE06+SOC single point with band energies (8 atoms, 45 k-points, bands at 3 k-points): 72 s on 16 vCPUs (Intel Xeon).", "Together these used 38 vCPU-minutes."]}}